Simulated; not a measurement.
{"formula": "As2Se2S", "space_group": "C2/m", "property": "point defect", "of": {"defect": "N on Se's site", "site": ["Se", "4i", 0.2672, 0, 0.3302]}, "method": {"name": "HSE06 supercell at one k-point, with the atoms held where r²SCAN+rVV10 left them after a search in PBEsol, and corrected for its size", "program": "VASP 6.6.1, with our DFT code for the band gap and the permittivities, and pydefect 0.10.1 for the correction", "known_error": "Only two deep acceptors' levels were checked, which were 0.06 and 0.13 eV deeper than measured."}, "notes": ["Only the nearest neighbours are listed, so longer bonds may be left out."], "caution": "Some of these results are doubtful; see the notes after them.", "values": {"host_band_gap_eV": 1.11, "stable_charges": [1, -1], "transition_levels": [{"charges": "+1/-1", "above_valence_band_eV": 0.25, "below_conduction_band_eV": 0.86}]}, "structure": {"cell": {"a": 13.73, "b": 3.672, "c": 9.455, "beta": 95.85}, "sites": [["As", "4i", 0.1076, 0, 0.4223], ["As", "4i", 0.2938, 0, 0.8689], ["Se", "4i", 0.2672, 0, 0.3302], ["Se", "4i", 0.4758, 0, 0.7204], ["S", "4i", 0.1431, 0, 0.9568]], "relaxed_in": "r²SCAN+rVV10", "starting_structure": "a calculated one, made by putting other elements into a structure from the Materials Project or the Crystallography Open Database and relaxing it with the learned potential PET-OMat"}, "ground_state": {"method": "r²SCAN+rVV10", "program": "our DFT code", "energy_above_hull_meV_per_atom": 36, "magnetic_order": "none"}, "notes_on_the_results": {"notes": ["Charges from +1 to −1 were calculated, in a supercell of 50 atoms whose images lie 9.5 Å apart. There, at one mean-value k-point, away from Γ, VASP relaxed ten defect structures with PBEsol, and then, with r²SCAN+rVV10, the best at each charge that the defect held. A relaxation stops, often at its first step in the second functional, once it is predicted to gain under 4 meV more in the first or 8 meV in the second, and that gain is counted. One that runs out of steps may have up to 50 meV left. The size correction (after Kumagai and Oba) uses a static permittivity of 11 to 180 by axis. Of two sites it is on the one that is lowest at a charge of −1, by 0.18 eV in PBEsol. Its other charges were started only there, and on another site its levels may differ.", "VASP then ran HSE06 on two of the defect's structures and on the perfect cell, with the atoms held. Those are the states that were stable in r²SCAN or might become so, and the hybrid hasn't tested any other charge. The valence-band top is the perfect cell's highest level, moved by r²SCAN's step from its k-point to the true top, and the gap of 1.1 eV is HSE06's by our DFT code.", "As the Fermi level rises through the gap, the defect's charge goes from +1 to −1. (+1/−1) lies 0.25 eV above the valence-band top and 0.86 eV below the conduction-band bottom. It takes more than one electron at once (negative U), and there the charge 0 lies 0.25 eV higher by a hydrogen-like estimate.", "Counting from the valence-band top, the study from r²SCAN+rVV10's energies, in the same gap, has (+1/−1) at 0.10 eV.", "At a charge of −1, it has 3 As at 1.85 to 1.96 Å, where Se had 3 As at 2.44 to 2.70 Å, and lies 0.9 Å off the site. At a charge of +1, it has 3 As at 1.85 to 1.91 Å, where Se had 3 As at 2.44 to 2.70 Å, and lies 1.0 Å off the site, and 2 S atoms have moved 0.9 Å towards the defect's site, and two S have formed a bond of 2.07 Å.", "The remaining notes are on the crystal's structure and ground state.", "Another structure of this formula, one from our own calculations in space group P1, whose strongest bonds, judged by their lengths, form layers, lies 34 meV per atom below the crystal.", "At its size, the gap in r²SCAN+rVV10 is typically 20 to 40% too narrow, by our tests, and can be under half the real one."]}, "run_times": {"this_property": ["Our DFT code, r²SCAN single point, 2 runs (10 atoms): 9 s (40 k-points) and 16 s (160 k-points) on 4 vCPUs (AMD EPYC).", "Our DFT code, r²SCAN single point with band energies (10 atoms, 108 k-points, bands at 159 k-points): 14 s on 16 vCPUs (AMD EPYC).", "Our DFT code, r²SCAN single point with band energies, 4 runs (10 atoms): from 14 s (108 k-points, bands at 20 k-points) to 19 s (96 k-points, bands at 4 k-points) on 4 vCPUs (AMD EPYC), summing to 66 s.", "Our DFT code, HSE06 single point with band energies (10 atoms, 81 k-points, bands at 10 k-points): 3.9 min on 16 vCPUs (AMD EPYC).", "Our DFT code, r²SCAN DFPT Γ-point phonons, permittivity and Born charges with their ground state (10 atoms, 108 k-points, 525-point k-mesh for the density and further k-points of its own for the field's response): 4.3 min on 16 vCPUs (AMD EPYC).", "Our DFT code, r²SCAN DFPT Γ-point phonons with their ground state (10 atoms, 432 k-points): 2.0 min on 16 vCPUs (AMD EPYC).", "pydefect, finite-size charge corrections, 11 runs: 3 to 4 s each on 4 vCPUs, summing to 40 s.", "Its runs, timed or not, include those on the perfect crystal, and the semilocal search for the defect's structures."]}}